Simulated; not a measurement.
{"material": "amorphous SiO₂/largely crystalline HfO₂ with an oxide layer of 75% Gd and 25% Mg", "family": "dipole layers between amorphous silica and largely crystalline hafnia", "design": {"dopant": "Gd", "codopant": "Mg", "share": 25}, "added_cations_1e14_per_cm2": {"Gd": 5.44, "Mg": 1.81}, "method": "Learned potentials made this structure. NEP89 quenched the two films, and PET-MAD relaxed them, and then, with every mass set to 25 u, melted the middle of the stack at 5000 K, held it at 3200 K for 4.5 ps, cooled it to 1400 K in 9 ps and then to 100 K, and relaxed it. r²SCAN in VASP at 420 eV (PAW, Γ point, dipole correction) then relaxed it for up to 12 steps, towards 0.12 eV/Å. Atoms tagged 0 stayed where the potentials put them, and those tagged 2 moved as one body. A threshold shift is the vacuum step of a blank, which is the same stack with a layer of HfO₂, less this stack's. The learned potential is poor for open 4f shells, so it melted Y in place of Gd, and only the DFT relaxation tells the two apart. There Gd is trivalent, with its 4f electrons held in the core, so their levels are left out of the gap. Our DFT code has no PAW file of Eu, Gd or Yb with 4f in the core, so VASP calculated these cells. The undoped ones are our DFT code's.", "check_against_measurements": "This method missed its check: for six elements, differences between mean shifts were 0.32 V off, where 0.25 was allowed and predicting no change gives 0.44. That supports a large change's direction, and not its size. The other quantities are unchecked. Measured with Gd alone, in other stacks: about −0.35 V from a cap of unknown dose, though +0.11 V without the gate's silicon overlayer (Caraveo-Frescas et al., Applied Physics Letters, 2012).", "limits": "There is no silicon channel, gate metal or fixed charge, and the layer was put at the interface by hand. The potentials have no explicit long-range electrostatics. PET-MAD's energies favour large dipoles more than r²SCAN's do, so it probably exaggerates differences between layers. The slab's free faces can set its gap. The melt's height is fixed by an assumed volume for each oxide, which the added thickness mostly repeats.", "note": "This is one small glass. Its step scatters from glass to glass by 0.6 to 1.2 V, depending on the layer, so only the mean of many is a prediction. A state's shares are of its weight inside VASP's PAW spheres, and another division would give other shares.", "zero_of_the_shifts": "The blank only adds HfO₂ to HfO₂, which should shift nothing, yet its vacuum step lies 0.26 ± 0.05 V from that of the stack with no layer, for an unknown cause. So the zero of these shifts is unsure by about that much, and those from the blank were mostly more negative than the measured ones.", "threshold_shift_of_all_cells_V": {"mean": -0.456, "standard_error": 0.075, "cells": 126, "mean_from_the_stack_with_no_layer": -0.186}, "r2SCAN": {"vacuum_step_hafnia_less_silica_eV": -2.284, "slab_gap_eV": 3.909, "highest_filled_state_shares": {"O": 0.98, "Si": 0.0, "Hf": 0.0, "Mg": 0.0, "Gd": 0.01}, "lowest_empty_state_shares": {"O": 0.14, "Si": 0.0, "Hf": 0.86, "Mg": 0.0, "Gd": 0.0}, "threshold_shift_V": 0.857, "largest_force_left_eV_per_angstrom": 0.086, "dopants": {"Gd": {"effective_coordination_number": 5.53, "oxygen_bond_angstrom": 2.292, "share_of_its_oxygens_on_Si": 0.57, "share_of_its_oxygens_on_Hf": 0.5}, "Mg": {"effective_coordination_number": 4.32, "oxygen_bond_angstrom": 2.038, "share_of_its_oxygens_on_Si": 0.75, "share_of_its_oxygens_on_Hf": 0.38}}, "Si_O_Si_bridges": 41, "oxygens_on_one_Si": 15, "O_O_bonds": 0}, "structure_from_the_learned_potentials": {"cell_angstrom": [10.5, 10.5, 29.0], "elements": "O Si Si Si O O O Si O O O Si Si O Si O Si Si Si O Si O O Si O O O Si Si O O O O O Si O O Si O O Si O O O O Si O O Si O O O O Si O Si O O O Si Si O O Si O O O O O O O O O O O O O O O Hf O O O Hf O O O Hf O O Hf O Hf O O O O Hf O O O Hf O O Hf O O Hf Hf Hf O O O Hf O Hf O O O O O Hf Hf Hf Hf O O O Hf Hf O O Hf O O O Hf Hf Hf O Hf O O O Mg Gd Gd Mg O O O O Gd O O O O O O Gd O Gd Gd", "tags": "0011110000011011100100011010011000111010011111001101010011111000110111101221211111121212122121112112222112212112212122121212211112221222112122211111111111111111111", "positions_angstrom": [[3.377, 3.662, 5.989], [4.443, 4.417, 6.973], [7.191, 6.639, 9.136], [3.916, 9.58, 11.939], [8.391, 4.017, 14.419], [8.692, 6.664, 13.63], [4.053, 10.207, 8.437], [3.452, 9.07, 7.435], [10.32, 10.194, 5.802], [0.429, 7.787, 7.086], [9.6, 4.135, 7.3], [1.782, 7.15, 14.24], [5.207, 0.237, 9.423], [0.727, 4.237, 5.345], [5.745, 5.146, 11.519], [5.414, 1.81, 9.131], [1.3, 8.33, 11.354], [1.226, 7.245, 8.434], [0.24, 4.218, 8.419], [6.694, 5.032, 12.862], [5.361, 7.169, 6.917], [0.87, 9.965, 8.257], [9.397, 2.346, 5.312], [6.912, 7.188, 16.208], [0.156, 0.962, 10.44], [4.699, 8.564, 6.53], [8.36, 10.162, 11.279], [9.644, 3.925, 5.713], [10.428, 0.563, 8.932], [1.362, 7.356, 12.682], [9.064, 10.127, 8.855], [4.219, 6.012, 6.85], [7.773, 5.666, 7.945], [6.551, 6.678, 5.925], [9.793, 0.326, 11.833], [5.347, 3.616, 11.003], [10.331, 3.667, 9.887], [0.819, 9.331, 6.757], [4.483, 5.936, 12.025], [2.749, 7.837, 8.272], [1.814, 3.294, 6.192], [8.106, 7.836, 9.752], [0.83, 8.047, 15.264], [3.126, 0.131, 12.928], [5.794, 6.21, 15.473], [1.64, 4.064, 13.824], [6.019, 4.172, 6.58], [0.948, 5.666, 8.53], [8.016, 9.478, 9.835], [6.548, 9.891, 9.307], [9.992, 1.498, 7.679], [0.305, 9.476, 11.877], [1.41, 1.772, 5.781], [4.434, 2.986, 9.716], [2.364, 9.515, 6.306], [7.235, 5.285, 6.435], [2.84, 8.774, 11.067], [3.144, 3.451, 13.931], [0.774, 7.693, 9.961], [10.191, 3.536, 11.497], [8.301, 5.173, 13.219], [4.112, 3.984, 8.497], [5.928, 7.349, 8.445], [10.37, 1.303, 6.098], [6.696, 5.717, 10.347], [9.472, 0.142, 13.505], [1.483, 3.366, 7.79], [4.891, 8.752, 12.926], [4.775, 0.113, 11.003], [9.119, 4.659, 11.92], [3.2, 2.413, 10.528], [8.346, 4.826, 5.319], [1.574, 5.55, 14.477], [3.253, 5.409, 21.871], [10.252, 0.158, 21.868], [0.283, 9.721, 18.654], [6.752, 7.937, 21.681], [4.901, 1.506, 20.077], [7.034, 4.282, 17.78], [3.396, 7.908, 19.541], [5.029, 6.705, 20.016], [1.498, 1.671, 20.069], [0.892, 3.089, 14.918], [10.253, 3.935, 23.257], [2.224, 0.283, 15.803], [8.501, 2.642, 23.628], [8.402, 6.75, 19.932], [1.502, 1.272, 22.15], [5.237, 3.353, 16.147], [5.002, 7.894, 23.636], [3.253, 3.934, 23.253], [8.238, 9.201, 19.03], [5.004, 1.271, 22.151], [3.14, 6.655, 18.003], [1.5, 7.072, 20.006], [8.606, 1.445, 19.893], [3.251, 2.683, 21.667], [8.796, 0.461, 17.876], [7.241, 8.557, 15.483], [1.506, 5.082, 23.687], [3.252, 0.156, 21.865], [8.503, 6.527, 22.168], [1.502, 2.641, 23.621], [5.092, 9.231, 19.716], [1.452, 5.544, 18.423], [8.503, 10.338, 23.684], [10.253, 5.411, 21.875], [6.675, 8.015, 19.594], [10.252, 9.191, 23.263], [1.169, 9.484, 16.806], [2.773, 4.148, 17.602], [5.003, 2.64, 23.623], [10.245, 2.687, 21.669], [8.688, 5.408, 18.29], [5.003, 5.081, 23.686], [10.054, 8.182, 19.571], [10.244, 7.938, 21.682], [8.5, 7.895, 23.643], [5.22, 1.205, 14.277], [6.751, 2.685, 21.668], [10.208, 1.772, 17.812], [8.502, 1.274, 22.153], [6.76, 2.885, 19.489], [5.005, 6.523, 22.164], [6.754, 3.934, 23.256], [10.337, 6.905, 18.083], [6.297, 7.271, 17.751], [10.326, 4.352, 17.969], [6.102, 1.568, 16.009], [3.253, 9.19, 23.26], [6.755, 5.41, 21.873], [1.504, 10.337, 23.682], [10.304, 2.805, 19.526], [5.002, 10.336, 23.682], [1.5, 7.895, 23.635], [8.504, 5.083, 23.688], [4.581, 0.231, 18.484], [3.139, 2.916, 19.581], [6.753, 9.189, 23.262], [4.967, 3.927, 19.407], [1.503, 6.524, 22.165], [6.754, 0.156, 21.868], [3.25, 7.934, 21.679], [5.136, 10.39, 16.595], [4.864, 6.859, 13.657], [4.056, 9.784, 14.762], [9.51, 2.059, 14.55], [6.999, 4.55, 15.702], [8.186, 6.184, 16.426], [8.056, 1.432, 16.031], [8.512, 3.983, 19.784], [3.326, 1.679, 17.995], [4.837, 5.214, 17.65], [1.534, 4.243, 19.909], [6.607, 1.301, 18.144], [9.649, 2.127, 12.193], [2.947, 9.381, 18.22], [9.784, 9.935, 16.315], [3.275, 7.598, 14.652], [2.774, 2.534, 16.06], [1.063, 3.9, 12.323], [4.077, 2.1, 12.48], [9.194, 8.639, 14.44]]}, "structure_after_r2SCAN": {"cell_angstrom": [10.5, 10.5, 29.0], "elements": "O Si Si Si O O O Si O O O Si Si O Si O Si Si Si O Si O O Si O O O Si Si O O O O O Si O O Si O O Si O O O O Si O O Si O O O O Si O Si O O O Si Si O O Si O O O O O O O O O O O O O O O Hf O O O Hf O O O Hf O O Hf O Hf O O O O Hf O O O Hf O O Hf O O Hf Hf Hf O O O Hf O Hf O O O O O Hf Hf Hf Hf O O O Hf Hf O O Hf O O O Hf Hf Hf O Hf O O O Mg Gd Gd Mg O O O O Gd O O O O O O Gd O Gd Gd", "tags": "0011110000011011100100011010011000111010011111001101010011111000110111101221211111121212122121112112222112212112212122121212211112221222112122211111111111111111111", "positions_angstrom": [[3.377, 3.662, 5.989], [4.443, 4.417, 6.973], [7.182, 6.629, 9.134], [3.874, 9.567, 11.877], [8.209, 4.005, 14.383], [8.59, 6.635, 13.59], [4.053, 10.207, 8.437], [3.452, 9.07, 7.435], [10.32, 10.194, 5.802], [0.429, 7.787, 7.086], [9.6, 4.135, 7.3], [1.671, 7.158, 14.211], [5.217, 0.232, 9.4], [0.727, 4.237, 5.345], [5.64, 5.153, 11.455], [5.434, 1.804, 9.117], [1.236, 8.337, 11.326], [1.226, 7.245, 8.434], [0.24, 4.218, 8.419], [6.534, 5.095, 12.849], [5.361, 7.169, 6.917], [0.87, 9.965, 8.257], [9.397, 2.346, 5.312], [6.71, 7.216, 16.121], [0.146, 0.963, 10.444], [4.699, 8.564, 6.53], [8.315, 10.162, 11.267], [9.644, 3.925, 5.713], [10.428, 0.563, 8.932], [1.278, 7.355, 12.651], [9.071, 10.114, 8.861], [4.219, 6.012, 6.85], [7.773, 5.666, 7.945], [6.551, 6.678, 5.925], [9.748, 0.343, 11.81], [5.301, 3.601, 10.978], [10.267, 3.673, 9.867], [0.819, 9.331, 6.757], [4.342, 5.923, 11.903], [2.749, 7.837, 8.272], [1.814, 3.294, 6.192], [8.093, 7.82, 9.769], [0.736, 8.076, 15.237], [3.073, 0.113, 12.87], [5.611, 6.213, 15.394], [1.519, 4.109, 13.77], [6.019, 4.172, 6.58], [0.948, 5.666, 8.53], [8.007, 9.462, 9.82], [6.549, 9.879, 9.276], [9.992, 1.498, 7.679], [0.249, 9.478, 11.874], [1.41, 1.772, 5.781], [4.422, 2.958, 9.68], [2.364, 9.515, 6.306], [7.235, 5.285, 6.435], [2.776, 8.776, 11.026], [3.026, 3.503, 13.846], [0.717, 7.7, 9.938], [10.067, 3.549, 11.462], [8.154, 5.16, 13.178], [4.112, 3.984, 8.497], [5.928, 7.349, 8.445], [10.37, 1.303, 6.098], [6.642, 5.711, 10.33], [9.417, 0.16, 13.478], [1.483, 3.366, 7.79], [4.826, 8.715, 12.865], [4.765, 0.094, 10.975], [8.939, 4.622, 11.872], [3.175, 2.362, 10.453], [8.346, 4.826, 5.319], [1.432, 5.57, 14.474], [3.019, 5.478, 21.765], [10.018, 0.227, 21.762], [0.071, 9.742, 18.6], [6.518, 8.005, 21.575], [4.677, 1.568, 20.003], [6.83, 4.307, 17.704], [3.165, 7.957, 19.447], [4.798, 6.762, 19.912], [1.269, 1.738, 19.984], [0.778, 3.123, 14.856], [10.019, 4.004, 23.151], [2.058, 0.29, 15.719], [8.267, 2.71, 23.522], [8.16, 6.798, 19.844], [1.268, 1.341, 22.045], [5.03, 3.349, 16.077], [4.768, 7.963, 23.53], [3.019, 4.003, 23.148], [8.013, 9.232, 18.931], [4.77, 1.34, 22.045], [2.886, 6.717, 17.918], [1.269, 7.113, 19.915], [8.405, 1.497, 19.801], [3.017, 2.752, 21.561], [8.627, 0.478, 17.822], [7.023, 8.572, 15.358], [1.272, 5.15, 23.582], [3.018, 0.225, 21.759], [8.269, 6.596, 22.062], [1.268, 2.71, 23.515], [4.871, 9.271, 19.626], [1.222, 5.58, 18.339], [8.269, 10.407, 23.579], [10.019, 5.48, 21.769], [6.446, 8.067, 19.496], [10.018, 9.26, 23.157], [1.002, 9.532, 16.751], [2.557, 4.178, 17.561], [4.769, 2.709, 23.517], [10.011, 2.756, 21.564], [8.474, 5.441, 18.221], [4.769, 5.149, 23.58], [9.82, 8.211, 19.476], [10.01, 8.007, 21.576], [8.266, 7.964, 23.537], [5.168, 1.179, 14.23], [6.517, 2.753, 21.562], [10.032, 1.797, 17.733], [8.268, 1.343, 22.047], [6.537, 2.951, 19.398], [4.771, 6.592, 22.058], [6.52, 4.002, 23.15], [10.101, 6.924, 18.013], [6.074, 7.342, 17.653], [10.103, 4.382, 17.903], [5.949, 1.584, 15.976], [3.019, 9.258, 23.154], [6.521, 5.478, 21.767], [1.27, 10.406, 23.576], [10.084, 2.85, 19.433], [4.768, 10.405, 23.576], [1.266, 7.964, 23.529], [8.27, 5.151, 23.583], [4.371, 0.293, 18.441], [2.912, 2.982, 19.493], [6.519, 9.258, 23.156], [4.749, 3.973, 19.33], [1.269, 6.593, 22.059], [6.52, 0.225, 21.762], [3.016, 8.003, 21.573], [4.945, 10.46, 16.575], [4.739, 6.824, 13.546], [3.958, 9.739, 14.722], [9.389, 2.052, 14.563], [6.798, 4.571, 15.629], [7.983, 6.219, 16.37], [7.888, 1.404, 16.028], [8.292, 4.033, 19.706], [3.086, 1.698, 17.966], [4.612, 5.277, 17.558], [1.31, 4.305, 19.832], [6.38, 1.361, 18.108], [9.562, 2.13, 12.158], [2.734, 9.435, 18.153], [9.614, 9.943, 16.266], [3.182, 7.558, 14.595], [2.661, 2.542, 15.981], [0.922, 3.976, 12.281], [4.017, 2.113, 12.441], [9.056, 8.646, 14.369]]}, "run_times": ["melt and quench of 2 cells with the learned potential PET-MAD, 64 runs (163 atoms): 2,871 to 4,697 s each on 4 vCPUs (AMD EPYC).", "r²SCAN relaxation in VASP, 126 runs (163 atoms): 988 to 4,144 s each on 16 vCPUs (AMD EPYC, Intel Xeon).", "HSE06 single point in VASP, 4 runs (163 atoms): 1,244 to 1,640 s each on 16 vCPUs (AMD EPYC, Intel Xeon)."]}